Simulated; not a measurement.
{"formula": "NiPd3Sb2", "space_group": "Ibam", "property": "Mössbauer parameters", "of": {"nucleus": "121Sb"}, "method": {"name": "r²SCAN", "program": "dft", "known_error": "In our tests its isomer shifts missed 16 measured ones by 0.5 mm/s on average, and its quadrupole couplings missed 83 measured ones of various elements, three of them Sb's, by 10% in the median."}, "notes": ["The parameters are for atoms at rest. Velocities are for the γ ray of 37.13 keV. The coupling is eQVzz, for the ground level's tabulated quadrupole moment Q of −543 mb (Stone, IAEA, INDC(NDS)-0833, 2021).", "The isomer shift is against InSb, from the density at the nucleus by a straight line that is fitted to the measured shifts of 16 sites. In our tests that line put InSb itself at +0.47 mm/s, and not at zero. How well it ranks similar crystals hasn't been tested.", "Spin–orbit coupling is left out, which can move the gradients at and beside Sb. In our tests it moved some heavy elements' by next to nothing, and Bi's in Bi₂Se₃ by over half."], "structure": {"cell": {"a": 5.771, "b": 12.677, "c": 5.652}, "sites": [["Ni", "4a", 0, 0, 0.25], ["Pd", "4b", 0.5, 0, 0.25], ["Pd", "8j", 0.2368, 0.1555, 0], ["Sb", "8j", 0.2338, 0.8648, 0]], "relaxed_in": "r²SCAN", "starting_structure": "a calculated one from the Alexandria database"}, "values": {"sites": {"Sb": {"isomer_shift_mm_per_s": 0.91, "quadrupole_coupling_mm_per_s": 3.66, "Vzz_1e21_V_per_m2": -8.35, "asymmetry": 0.08, "Vzz_axis": "at 38° to its shortest bond (to Ni)"}}}, "ground_state": {"method": "r²SCAN", "program": "dft", "energy_above_hull_meV_per_atom": 64, "magnetic_order": "none"}, "notes_on_the_results": {"notes": ["By Löwdin's projections, Sb's valence shell holds 1.63 s and 3.41 p electrons, of which the p orbital along the axis of Vzz holds 1.18 electrons, and the two across it 1.11 each on average. These counts move charge from anions to cations, so they compare only between sites with like neighbours, and to about 0.03 electron. In our tests an imbalance of under 0.2 electron followed the gradient poorly. In a few test crystals an s electron was worth about −19 mm/s of shift, and a p electron +1."]}, "run_times": {"this_property": ["r²SCAN single point with electric field gradients, 2 runs (12 atoms): 7 s (432 k-points) and 25 s (972 k-points) on 16 vCPUs.", "r²SCAN single point (12 atoms, 432 k-points): 35 s on 16 vCPUs (Intel Xeon).", "Together these used 18 vCPU-minutes."]}}